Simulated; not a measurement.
{"formula": "SnS2", "space_group": "P-3m1", "property": "lattice thermal conductivity", "of": {"temperature_K": 300}, "method": {"name": "the phonons' Boltzmann equation with three-phonon, four-phonon and isotope scattering, and wave-like tunnelling between branches, on forces from r²SCAN+rVV10", "program": "The DFT code, phono3py 4.13 and FourPhonon 1.3, with our own scripts for the force constants", "known_error": "In our test of r²SCAN+rVV10 near 300 K on 14 crystals of layers or chains, and none of molecules, it was typically a factor of 1.4 from the measured value, and mostly too high."}, "notes": ["The conductivity is a mean over directions, for the perfect lattice as it is at 0 K, whether or not that survives to this temperature.", "The force constants were fitted to the forces in 96 randomly displaced supercells, with Born charges found by perturbation theory with r²SCAN.", "Across weak bonds the value is the least sure: in three layered crystals, other random supercells moved it by 11 to 24%, and the ratio of the best direction to the worst by up to 37%.", "The strongest bonds set the cubic forces' share, which says little of a loosely held atom.", "The carriers' medians are weighted by the heat that each mode carries, and that of the free path needn't be the product of the other two. These medians follow whichever modes still carry the heat, so more scattering can raise them.", "The carriers' speed along a direction is only its part that way, and the figures that name no direction are of the mean.", "Branches are counted from the lowest at each wavevector.", "The phonons' mesh has 5,733 wavevectors, and a listed mode's share of the heat is that of all its equivalent wavevectors together. The modes nearest Γ also stand for the longer waves that the mesh misses, so their shares, and those of the lowest frequencies, depend on the mesh.", "Tunnelling between branches is in the conductivity, and is left out of the shares of the heat and of the medians. Tunnelling isn't calculated again for any figure in grains, with one isotope or without four-phonon scattering.", "The grains' walls are taken to scatter every phonon.", "Wavevectors q are in the reciprocal axes of the conventional cell.", "The values leave out spin–orbit coupling.", "The remaining notes are on the crystal's structure and ground state.", "The gap in r²SCAN+rVV10 is typically 20 to 30% too narrow, by our tests."], "structure": {"cell": {"a": 3.661, "c": 5.965}, "sites": [["Sn", "1a", 0, 0, 0], ["S", "2d", "1/3", "2/3", 0.2455]], "relaxed_in": "r²SCAN+rVV10", "starting_structure": "a measured one from the Crystallography Open Database"}, "values": {"conductivity_W_per_m_K": 12, "conductivity_by_axis_W_per_m_K": {"a": 16, "b": 16, "c": 2.3}, "isotopically_pure_conductivity_W_per_m_K": 12, "conductivity_in_100_nm_grains_W_per_m_K": 6.5, "lattice_thermal_diffusivity_mm2_per_s": 7.1, "isochoric_heat_capacity_MJ_per_m3_K": 1.63, "heat_carriers": {"median_free_path_nm": 64, "median_speed_km_per_s": 3.1, "median_lifetime_ps": 18, "percent_of_heat_capacity_that_carries_half_the_heat": 1.9}, "heat_carriers_along_the_best_direction": {"median_speed_km_per_s": 2.8, "median_lifetime_ps": 16, "percent_of_heat_capacity_that_carries_half_the_heat": 1.2}, "heat_carriers_along_the_worst_direction": {"median_speed_km_per_s": 1.5, "median_lifetime_ps": 80, "percent_of_heat_capacity_that_carries_half_the_heat": 0.12}, "frequency_below_which_heat_is_carried_cm-1": {"50%": 55, "90%": 134}, "percent_of_heat_by_frequency_cm-1": {"0 to 25": 11, "25 to 50": 34, "50 to 75": 22, "75 to 100": 11, "100 to 125": 10, "125 to 150": 5, "150 to 175": 2, "175 to 200": 0, "200 to 225": 2, "over 225": 4}, "percent_of_heat_by_branch": {"1": 16, "2": 29, "3": 50, "4": 2, "5": 1, "6": 1, "7 to 9": 2}, "modes_that_carry_the_most_heat": [{"branch": 3, "at": "q = (1/21, 0, 1/13)", "equivalent_wavevectors": 6, "frequency_cm-1": 28, "speed_km_per_s": 5.3, "lifetime_ps": 150, "percent_of_heat": 4.0}, {"branch": 3, "at": "q = (1/21, 0, 0)", "equivalent_wavevectors": 6, "frequency_cm-1": 28, "speed_km_per_s": 5.5, "lifetime_ps": 120, "percent_of_heat": 3.9}, {"branch": 3, "at": "q = (0, 1/21, 1/13)", "equivalent_wavevectors": 6, "frequency_cm-1": 29, "speed_km_per_s": 5.3, "lifetime_ps": 79, "percent_of_heat": 2.0}, {"branch": 3, "at": "q = (1/21, 0, 2/13)", "equivalent_wavevectors": 6, "frequency_cm-1": 31, "speed_km_per_s": 4.6, "lifetime_ps": 110, "percent_of_heat": 1.8}, {"branch": 2, "at": "q = (1/21, 0, 0)", "equivalent_wavevectors": 6, "frequency_cm-1": 17, "speed_km_per_s": 3.3, "lifetime_ps": 130, "percent_of_heat": 1.7}, {"branch": 3, "at": "q = (1/21, 1/21, 1/13)", "equivalent_wavevectors": 12, "frequency_cm-1": 48, "speed_km_per_s": 5.2, "lifetime_ps": 40, "percent_of_heat": 1.6}, {"branch": 2, "at": "q = (0, 1/21, 1/13)", "equivalent_wavevectors": 6, "frequency_cm-1": 18, "speed_km_per_s": 3.1, "lifetime_ps": 160, "percent_of_heat": 1.4}, {"branch": 3, "at": "q = (0, 0, 1/13)", "equivalent_wavevectors": 2, "frequency_cm-1": 11, "speed_km_per_s": 2.5, "lifetime_ps": 600, "percent_of_heat": 1.3}], "heat_capacity_weighted_anharmonic_linewidth_percent_of_frequency": 1.9, "cubic_forces_at_classical_thermal_displacements_percent_of_harmonic": 16, "four_phonon_percent_of_heat_carrying_phonons_scattering": 4, "tunnelling_percent_of_conductivity": 1}, "measured": ["Measured on SnS2 (P-3m1): thermal conductivity 3.45 W/(m K) (nanostructure, 16 nm, in the basal plane, 295 K, microfabricated thermoelectric measurement platform)."], "ground_state": {"method": "r²SCAN+rVV10", "program": "dft", "energy_above_hull_meV_per_atom": 0, "magnetic_order": "none"}, "notes_on_the_results": {"notes": ["The conductivity would be 5% higher without four-phonon scattering, and 9% lower in the relaxation-time approximation.", "Our own correction for the longest sound waves, which phono3py's mesh samples poorly, gives 7% of the conductivity.", "A separate calculation of its harmonic spectrum, by frozen waves, found no imaginary mode at its own wavevectors."]}, "run_times": {"this_property": ["Drawing of randomly displaced supercells: 1 s on 4 vCPUs (AMD EPYC).", "r²SCAN+rVV10 single point, 46 runs: from 5 s (24 atoms, 15 k-points) to 15 s (30 atoms, 3×3×3 k-mesh) on 16 vCPUs (AMD EPYC), summing to 6.4 min.", "r²SCAN+rVV10 single point, 54 runs: from 10 s (18 atoms, 15 k-points) to 20 s (24 atoms, 12 k-points) on 4 vCPUs (AMD EPYC), summing to 13 min.", "r²SCAN DFPT permittivity and Born charges with their ground state (3 atoms, 243 k-points, 243-point k-mesh for the density and further k-points of its own for the field's response): 18 s on 4 vCPUs (AMD EPYC).", "phono3py and FourPhonon, phonon Boltzmann transport with three-phonon scattering and randomly sampled four-phonon processes, after a fit of force constants to given forces (3 atoms, 5,733 three-phonon q-points): 4.8 min on 16 vCPUs (Intel Xeon).", "Together these used 3.9 vCPU-hours."]}}